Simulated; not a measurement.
{"formula": "CrNi6Ir", "space_group": "I4/mmm", "property": "magnetic ground state among collinear orders", "method": {"name": "r²SCAN", "program": "dft", "known_error": "On metals of V to Ni other than oxides and halides in our tests, it told rightly whether a magnet has a net moment or is an antiferromagnet in 82 of 96, made strong magnets' net moments 14% too large on average, and gave moments to 13 of 22 that have no magnetic order. Its competing phases and elements may have used any of our builds. Put on one zero, their energies agreed within 0.13 meV per atom in nine of ten, but about one magnetic run in fifty ended in another state."}, "notes": ["The moments are spins alone, and a site's is that within a sphere whose radius is about 0.4 of its atom's shortest bond.", "A label such as Ni1 counts that element's sites, in the structure's order.", "The values with spin–orbit coupling rest on a further run, with no atom moved and the spins started along c. All the others leave it out.", "Moments that are too large can reverse the polarisation's sign, as they do in iron.", "r²SCAN puts the magnetic metals Cr, Fe and Co too low in energy beside many of their compounds, so one that has been made can seem unstable, most of all where that element is among its competing phases.", "In our tests r²SCAN made most magnetic metals' net moments too large, a few by over half. A weak moment can be several times too large, and even a large one may not be real."], "caution": "Some of these results are doubtful; see the notes after them.", "structure": {"cell": {"a": 3.582, "c": 14.082}, "sites": [["Cr", "2a", 0, 0, 0], ["Ni", "4e", 0, 0, 0.2496], ["Ni", "8g", 0, 0.5, 0.1303], ["Ir", "2b", 0, 0, 0.5]], "relaxed_in": "r²SCAN", "starting_structure": "a calculated one from the Alexandria database"}, "values": {"magnetic_order": "ferrimagnetic", "kind_of_order_is_decided_in_this_method": true, "net_moment_μB_per_formula_unit": 1.18, "magnetisation_T": 0.15, "site_moments_μB": {"Cr": -2.49, "Ni1": 0.76, "Ni2": 0.57, "Ir": 0.35}, "spin_polarisation_at_fermi_level_percent": -76, "with_spin_orbit": {"sizes_of_spin_moments_μB": {"Cr": 2.49, "Ni": {"from": 0.55, "to": 0.75}, "Ir": 0.35}, "net_spin_moment_μB_per_formula_unit": 1.1}, "without_it_on_the_same_k_points": {"sizes_of_spin_moments_μB": {"Cr": 2.5, "Ni": {"from": 0.56, "to": 0.75}, "Ir": 0.35}, "net_spin_moment_μB_per_formula_unit": 1.12}, "list_of_orders": [{"order": "parallel spins on Cr with Ni1 and Ni2 opposed", "energy_meV_per_magnetic_atom": -6.8}, {"order": "parallel spins", "energy_meV_per_magnetic_atom": 0}, {"order": "spins opposed in half of the Ni1–Ni1 pairs at 2.51 Å, all of the Cr–Cr pairs at 3.55 Å and none of the Cr–Ni1 pairs at 3.60 Å (0.6 μB on Ni)", "energy_meV_per_magnetic_atom": 28}, {"order": "spins opposed in all of the Ni1–Ni1 pairs at 2.51 Å, none of the Cr–Cr pairs at 3.55 Å and all of the Cr–Ni1 pairs at 3.60 Å (0.2 μB on Ni)", "energy_meV_per_magnetic_atom": 32}]}, "ground_state": {"method": "r²SCAN", "program": "dft", "energy_above_hull_meV_per_atom": 57}, "notes_on_the_results": {"notes": ["By their coarse meshes of k-points, the list's energies can be several meV off.", "The polarisation is averaged over about 0.1 eV, and is negative since it favours the minority spin.", "Spins are parallel out to 2.53 Å, and opposed in all of the Cr–Ni2 pairs at 2.56 Å and in none of the Ni2–Ni2 pairs at 3.37 Å.", "This is the lowest state found from 11 collinear starts. The list's distances and energies, per Cr or Ni atom, are from rougher runs with fewer k-points, on the structure relaxed from parallel spins. With the two compared states relaxed and with the full k-points, the best other state whose large spins aren't parallel lies 27 meV per Cr or Ni atom higher. The list leaves out further states, from +47 up."]}}